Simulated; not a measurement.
{"formula": "Co3O5F", "space_group": "Pmn2_1", "property": "orbital make-up of the electronic states", "method": {"name": "r²SCAN+U (U = 2.3 eV on Co), with Löwdin's projections of the states", "program": "our DFT code", "known_error": "In our tests on eleven compounds of Cr to Ni, VASP's U, which acts on other orbitals than our DFT code's, gave the d states 1 to 9 points more of the valence edge, in one made the lowest empty state another band's, and moved the d states' centre up by up to 0.4 eV and the anion's p down by up to 0.6 in the five where those were compared, while another choice of orbitals often changes a share by 10 to 60% of itself."}, "notes": ["Our DFT code projects the states on free atoms' orbitals, made orthogonal by Löwdin's method, and our own script averages over energy, so counts and shares are approximate.", "A shell's centre is the mean energy of the middle 80% of its filled states, over all its element's atoms, and its marks are the means around their 10% and 90% points. Its count includes its share of the bonds, so a formally empty shell has one too.", "What a shell has below the lowest energy that is counted, as in the 2s bands of N, O and F, is left out, so its count can be short.", "Energies are from the Fermi level, and states are counted down to −12 eV. A shell may have gaps between its marks, so its centre is a mean and needn't be a level. Weight in a distant band can pull a mark far out, and the centre too.", "The U lowers the filled states of the shell that it acts on and raises the empty ones, so these figures depend on its size.", "Densities of states are of both spins, and are converged to about 5%, except beside narrow peaks and in dips. Those at the Fermi level are averaged over about 0.1 eV, so beside a steep edge they take in its tail.", "The rest of the states lies in shells that aren't named, such as most elements' outer s, or in no orbital, as between the atoms. Most metals' empty p shells aren't projected on, so their neighbours' counts and shares take in part of that weight.", "The remaining notes are on the crystal's structure and ground state.", "r²SCAN+U can choose the wrong magnetic order, or give one to a crystal that really has none."], "caution": "The crystal's structure or ground state is in some doubt; see the notes after the results.", "structure": {"cell": {"a": 2.844, "b": 4.403, "c": 12.583}, "sites": [["Co", "2a", 0, 0.2243, 0], ["Co", "2a", 0, 0.2274, 0.3216], ["Co", "2a", 0, 0.2688, 0.6605], ["O", "2a", 0, 0.5635, 0.0867], ["O", "2a", 0, 0.5972, 0.7491], ["O", "2a", 0, 0.8944, 0.2351], ["O", "2a", 0, 0.918, 0.9015], ["O", "2a", 0, 0.9379, 0.572], ["F", "2a", 0, 0.584, 0.4205]], "relaxed_in": "r²SCAN+U (U = 2.3 eV on Co)", "starting_structure": "a calculated one from the Materials Project"}, "values": {"filled_shells": {"Co 3d": {"electrons_per_atom": 7.0, "centre_eV": -3.49, "lower_mark_eV": -6.4, "upper_mark_eV": -1.4}, "O 2p": {"electrons_per_atom": 4.8, "centre_eV": -3.88, "lower_mark_eV": -6.8, "upper_mark_eV": -0.9}, "F 2p": {"electrons_per_atom": 5.6, "centre_eV": -5.9, "lower_mark_eV": -7.6, "upper_mark_eV": -3.1}}, "states_at_the_fermi_level_per_eV_per_atom": 0.2, "mean_states_per_eV_per_atom_in_ranges_from_the_fermi_level": {"−1.5 to 0 eV": 0.5, "−0.3 to 0 eV": 0.26, "0 to 0.3 eV": 0.29, "0 to 1.5 eV": 0.28}, "shares_at_the_fermi_level_percent": {"O 2p": 62, "Co 3d": 36, "F 2p": 1, "the rest": 1}, "states_at_the_fermi_level_per_eV_per_atom_of_its_element": {"Co 3d": 0.22, "O 2p": 0.22, "F 2p": 0.012}}, "ground_state": {"method": "r²SCAN+U", "program": "our DFT code", "energy_above_hull_meV_per_atom": 170, "magnetic_order": "ferromagnetic"}, "notes_on_the_results": {"notes": ["Within 1.5 eV of the Fermi level the density of states, per eV and atom and averaged over about 0.1 eV, is highest (0.81) at −1.10 eV. Within 1.5 eV of the Fermi level it is lowest (0.069) at +0.90 eV.", "The remaining notes are on the crystal's structure and ground state.", "The electrons with a U may settle in several states, and this is the lowest that a search found in this cell.", "The crystal comes out as a metal with its U, which suits insulators: a U favours moments, and an order of charges or orbitals that would open a gap can be missed."]}, "run_times": {"this_property": ["Our DFT code, r²SCAN+U single point with density of states (18 atoms, 288 k-points, 2,070-point k-mesh for the density of states, spin-polarised): 3.0 min on 16 vCPUs (AMD EPYC)."]}}